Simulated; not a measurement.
{"formula": "Ca2CrO4", "space_group": "C2", "property": "orbital make-up of the electronic states", "method": {"name": "r²SCAN+U (U = 1 eV on Cr), with Löwdin's projections of the states", "program": "our DFT code", "known_error": "In our tests on eleven compounds of Cr to Ni, VASP's U, which acts on other orbitals than our DFT code's, gave the d states 1 to 9 points more of the valence edge, in one made the lowest empty state another band's, and moved the d states' centre up by up to 0.4 eV and the anion's p down by up to 0.6 in the five where those were compared, while another choice of orbitals often changes a share by 10 to 60% of itself."}, "notes": ["Our DFT code projects the states on free atoms' orbitals, made orthogonal by Löwdin's method, and our own script averages over energy, so counts and shares are approximate.", "A shell's centre is the mean energy of the middle 80% of its filled states, over all its element's atoms, and its marks are the means around their 10% and 90% points. Its count includes its share of the bonds, so a formally empty shell has one too.", "What a shell has below the lowest energy that is counted, as in the 2s bands of N, O and F, is left out, so its count can be short.", "Energies are from the valence-band top, and states are counted down to −12 eV. A shell may have gaps between its marks, so its centre is a mean and needn't be a level. Weight in a distant band can pull a mark far out, and the centre too.", "The U lowers the filled states of the shell that it acts on and raises the empty ones, so these figures depend on its size.", "The shares of the highest filled and the lowest empty state are means over any states that are degenerate with them. Those within 0.3 eV can differ, since a flatter band nearby can outweigh that state.", "The rest of the states lies in shells that aren't named, such as most elements' outer s, or in no orbital, as between the atoms. Most metals' empty p shells aren't projected on, so their neighbours' counts and shares take in part of that weight.", "The empty d shell of Ca is projected on for the shares, and not for the counts.", "The d shell of Ca is wide enough to take in part of the neighbours' states, so its weight in the filled states can be too high.", "The remaining notes are on the crystal's structure and ground state.", "r²SCAN+U can choose the wrong magnetic order, or give one to a crystal that really has none.", "With a U, an order of the d orbitals can distort a crystal far more than it really does."], "caution": "The crystal's structure or ground state is in some doubt; see the notes after the results.", "structure": {"cell": {"a": 7.364, "b": 24.084, "c": 7.39, "beta": 90.34}, "sites": [["Ca", "2a", 0, 0, 0], ["Ca", "2a", 0, 0.148, 0], ["Ca", "2a", 0, 0.5003, 0], ["Ca", "2a", 0, 0.6484, 0], ["Ca", "2b", 0, 0, 0.5], ["Ca", "2b", 0, 0.1478, 0.5], ["Ca", "2b", 0, 0.5003, 0.5], ["Ca", "2b", 0, 0.6481, 0.5], ["Ca", "4c", 0.2455, 0.25, 0.2508], ["Ca", "4c", 0.2455, 0.3982, 0.2506], ["Ca", "4c", 0.2476, 0.2501, 0.7494], ["Ca", "4c", 0.2476, 0.3982, 0.7498], ["Cr", "2a", 0, 0.3241, 0], ["Cr", "2a", 0, 0.8241, 0], ["Cr", "2b", 0, 0.3241, 0.5], ["Cr", "2b", 0, 0.8241, 0.5], ["Cr", "4c", 0.25, 0.0741, 0.2498], ["Cr", "4c", 0.2499, 0.5742, 0.2498], ["O", "2a", 0, 0.2432, 0], ["O", "2a", 0, 0.4051, 0], ["O", "2a", 0, 0.7439, 0], ["O", "2a", 0, 0.9044, 0], ["O", "2b", 0, 0.2416, 0.5], ["O", "2b", 0, 0.4066, 0.5], ["O", "2b", 0, 0.7441, 0.5], ["O", "2b", 0, 0.9041, 0.5], ["O", "4c", 0.0045, 0.0744, 0.2047], ["O", "4c", 0.0047, 0.574, 0.705], ["O", "4c", 0.0394, 0.3241, 0.7454], ["O", "4c", 0.0429, 0.8241, 0.2456], ["O", "4c", 0.2054, 0.0738, 0.5047], ["O", "4c", 0.2049, 0.5743, 0.0047], ["O", "4c", 0.2449, 0.3241, 0.0432], ["O", "4c", 0.2486, 0.6548, 0.2501], ["O", "4c", 0.2491, 0.6549, 0.75], ["O", "4c", 0.249, 0.8241, 0.5393], ["O", "4c", 0.2486, 0.9933, 0.249], ["O", "4c", 0.249, 0.9933, 0.7511]], "relaxed_in": "r²SCAN+U (U = 1 eV on Cr)", "starting_structure": "a calculated one from the Open Quantum Materials Database"}, "values": {"filled_shells": {"Cr 3d": {"electrons_per_atom": 4.0, "centre_eV": -3.43, "lower_mark_eV": -5.6, "upper_mark_eV": -0.3}, "O 2p": {"electrons_per_atom": 5.1, "centre_eV": -2.81, "lower_mark_eV": -5.1, "upper_mark_eV": -1.1}}, "shares_within_0.3_eV_of_the_valence_band_top_percent": {"Cr 3d": 48, "O 2p": 46, "Ca 3d": 3, "the rest": 4}, "shares_within_0.3_eV_of_the_conduction_band_bottom_percent": {"Cr 3d": 65, "O 2p": 28, "Ca 3d": 3, "the rest": 4}, "shares_of_the_highest_filled_state_percent": {"Cr 3d": 52, "O 2p": 40, "Ca 3d": 3, "the rest": 6}, "shares_of_the_lowest_empty_state_percent": {"Cr 3d": 67, "O 2p": 24, "Ca 3d": 4, "the rest": 6}, "other_spins_edge_below_the_valence_band_top_eV": 0.15, "other_spins_edge_above_the_conduction_band_bottom_eV": 0.12, "top_and_bottom_have_opposite_spins": false}, "ground_state": {"method": "r²SCAN+U", "program": "our DFT code", "energy_above_hull_meV_per_atom": 31, "magnetic_order": "ferrimagnetic", "kind_of_order_is_decided_in_this_method": false}, "notes_on_the_results": {"notes": ["The remaining notes are on the crystal's structure and ground state.", "The crystal's structure is within 0.1 Å of space group I4_1/acd.", "The crystal's relaxation began in space group I4_1/acd with 28 atoms in the primitive cell, and didn't keep that symmetry.", "The magnetic order is undecided, since the lowest states are too close to rank with confidence.", "The electrons with a U may settle in several states, and this is the lowest that a search found in this cell.", "In our tests on oxides of tetravalent or pentavalent Cr, so narrow a gap in r²SCAN with a U was typically a quarter of HSE06's. So it may be several times too narrow, though the only one that we could set against measurement was too wide."]}, "run_times": {"this_property": ["Our DFT code, r²SCAN+U single point with density of states, 2 runs (56 atoms, 48 k-points, 320-point k-mesh for the density of states, spin-polarised): 22 to 56 min each on 16 vCPUs.", "Of these, the runs added for the analysis of the shells (methods run: r²SCAN+U) used 15 vCPU-hours.", "Of these, the runs added for the analysis of the band edges (methods run: r²SCAN+U) used 5.8 vCPU-hours.", "A calculation may also rest on runs that weren't added for it."]}}